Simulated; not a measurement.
{"formula": "KCu4AsS4", "space_group": "P2_1", "property": "the gap, split-off energies, and Rashba and valley splittings of an insulator", "method": {"name": "a study of the band edges with spin–orbit coupling, starting from the crystal as relaxed in r²SCAN", "program": "dft", "settings": {"functional": "r2SCAN"}, "run_in": "r²SCAN with spin–orbit coupling", "as_run": ["The DFT code calculated the crystal again in r²SCAN with spin–orbit coupling, self-consistently and with no atom moved."], "in_general": "The DFT code finds the band edges self-consistently with spin–orbit coupling, on the ground state's structure. A Rashba or other linear coefficient is half the slope at which the spins' branches part, from where time reversal joins them. In r²SCAN, split-off energies lie typically 5% under the measurements in Carrier and Wei (arXiv:cond-mat/0403409). One giant Rashba splitting matches Sakano's photoemission (arXiv:1205.3005). The gaps are too narrow. The DFT code gives the levels and spins. Our own scripts take their differences and slopes, and take the crystal field out of a split-off energy by Hopfield's model."}, "notes": ["The DFT code calculated the crystal again in r²SCAN with spin–orbit coupling, self-consistently and with no atom moved."], "values": {"band_gap_with_spin–orbit_coupling_in_r²SCAN_in_eV": 1.4, "split-off_energy_of_the_valence_edge_in_r²SCAN_in_eV": null, "spin_splitting_at_the_valence_edge_in_r²SCAN_in_meV": 41, "linear_coefficient_of_the_valence_edge's_spin_splitting_in_r²SCAN_in_eV_Å": 0.36, "share_of_Rashba's_pattern_in_the_valence_edge's_spins_in_r²SCAN_in_%": 45, "share_of_the_valence_edge's_spins_on_one_axis_in_r²SCAN_in_%": 100, "overall_share_of_the_valence_edge's_spins_on_one_axis_in_r²SCAN_in_%": 100, "split-off_energy_of_the_conduction_edge_in_r²SCAN_in_eV": null, "spin_splitting_at_the_conduction_edge_in_r²SCAN_in_meV": 0, "linear_coefficient_of_the_conduction_edge's_spin_splitting_in_r²SCAN_in_eV_Å": 0.07, "share_of_Rashba's_pattern_in_the_conduction_edge's_spins_in_r²SCAN_in_%": 12, "share_of_the_conduction_edge's_spins_on_one_axis_in_r²SCAN_in_%": 60, "overall_share_of_the_conduction_edge's_spins_on_one_axis_in_r²SCAN_in_%": 60, "valley_splitting_of_the_valence_edge_in_r²SCAN_in_meV": 0}, "structure": {"cell": {"a": 6.498, "b": 6.388, "c": 9.571, "beta": 102.97}, "sites": [["K", "2a", 0.1749, 0, 0.1363], ["Cu", "2a", 0.1347, 0.4907, 0.3889], ["Cu", "2a", 0.2065, 0.143, 0.5462], ["Cu", "2a", 0.4242, 0.1156, 0.8739], ["Cu", "2a", 0.48, 0.8543, 0.514], ["As", "2a", 0.3014, 0.6392, 0.7474], ["S", "2a", 0.0375, 0.4421, 0.6017], ["S", "2a", 0.1138, 0.9059, 0.8082], ["S", "2a", 0.3438, 0.4379, 0.9481], ["S", "2a", 0.4391, 0.622, 0.341]], "relaxed_in": "r²SCAN", "starting_structure": "a measured one from the Crystallography Open Database"}, "notes_on_the_results": {"notes": ["Band gap with the coupling: 1.40 eV, indirect, from a point near k = (0.12, 0, −0.08) to the zone-boundary point k = (0, 0, 0.5), against 1.43 eV without it. At the valence edge's k-point the direct gap is only 51 meV wider. Here k is in the reciprocal axes of the conventional cell.", "Without the coupling, neither edge is a threefold level that lies clear of the other bands, so no split-off energy is given.", "Spins at the valence edge: the band's two branches lie 41 meV apart. The edge lies 0.124 Å⁻¹ from Γ, where time reversal makes them meet, and 16 meV higher than the band there. Near Γ they part by 2αk, with a linear coefficient α of 0.36 eV Å roughly along [3 0 1] and next to nothing across it. The edge's offset is partly in a direction with less splitting, and parts the levels only as 0.087 Å⁻¹ would at the largest α. The spins keep mostly to one axis, roughly along [1 0 −1]. Their component along it makes up 100% of their squared length, with each direction of k weighted by its splitting squared. Rashba's pattern makes up 45% of the spins' squared length, with the same weights.", "Spins at the conduction edge: the band's two branches lie within 1 meV of each other. Near the zone-boundary point k = (0, 0, 0.5) they part by 2αk, with a linear coefficient α of 0.07 eV Å along [1 0 2], 0.05 along [0 1 0], and under 0.05 at right angles to both. The spins point towards the point or away from it, in a radial pattern, one way where k lies roughly along [2 0 −3] and the other way where it lies across that. Their component along any one axis makes up at most 60% of their squared length, with each direction of k weighted by its splitting squared. Rashba's pattern makes up 12% of the spins' squared length, with the same weights."]}, "run_times": {"this_calculation": ["r²SCAN+SOC single point with band energies (20 atoms, 24 k-points, with a search for the band edges over many further k-points): 2.3 min on 16 vCPUs (Intel Xeon)."]}}